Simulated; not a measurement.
{"formula": "AgGaTeSe", "space_group": "Cc", "property": "point defect", "of": {"defect": "interstitial H"}, "method": {"name": "HSE06 supercell at one k-point, with the atoms held where r²SCAN+rVV10 left them after a search in PBEsol, and corrected for its size", "program": "VASP 6.6.1, with our DFT code for the band gap and the permittivities, and pydefect 0.10.1 for the correction", "known_error": "Hydrogen's levels were 0.09 eV from measured ones on average in eight semiconductors."}, "notes": ["Charges from +1 to −1 were calculated, in a supercell of 48 atoms whose images lie 11.2 Å apart. There, at one mean-value k-point, away from Γ, VASP relaxed twelve defect structures with PBEsol, and then, with r²SCAN+rVV10, the best at each charge that the defect held. A relaxation stops, often at its first step in the second functional, once it is predicted to gain under 4 meV more in the first or 8 meV in the second, and that gain is counted. One that runs out of steps may have up to 50 meV left. The size correction (after Kumagai and Oba) uses a static permittivity of 11.2 to 11.7 by axis.", "Only its likeliest places were calculated, so a lower one may have been missed. Only the nearest neighbours are listed, so longer bonds may be left out.", "The remaining notes are on the crystal's structure and ground state.", "r²SCAN+rVV10 puts Cu's and Ag's filled d levels too high, so such a compound's gap is typically 0.6 to 1.1 eV too narrow, and can close."], "structure": {"cell": {"a": 8.706, "b": 8.704, "c": 7.113, "beta": 126.12}, "sites": [["Ag", "4a", 0, 0.135, 0], ["Ga", "4a", 0.0229, 0.3848, 0.4991], ["Te", "4a", 0.152, 0.1351, 0.7505], ["Se", "4a", 0.1268, 0.3899, 0.2485]], "relaxed_in": "r²SCAN+rVV10", "starting_structure": "a calculated one from the Open Quantum Materials Database"}, "values": {"host_band_gap_eV": 1.29, "stable_charges": [1, -1], "transition_levels": [{"charges": "+1/-1", "above_valence_band_eV": 0.95, "below_conduction_band_eV": 0.34}]}, "ground_state": {"method": "r²SCAN+rVV10", "program": "our DFT code", "energy_above_hull_meV_per_atom": 12, "magnetic_order": "none"}, "notes_on_the_results": {"notes": ["VASP then ran HSE06 on three of the defect's structures and on the perfect cell, with the atoms held. Those are the states that were stable in r²SCAN or might become so, and the hybrid hasn't tested any other charge. The valence-band top is the perfect cell's highest level, moved by r²SCAN's step from its k-point to the true top, and the gap of 1.3 eV is HSE06's by our DFT code. These values leave out spin–orbit coupling, which narrows the ground state's gap by 0.09 eV.", "As the Fermi level rises through the gap, the defect's charge goes from +1 to −1. (+1/−1) lies 0.95 eV above the valence-band top and 0.34 eV below the conduction-band bottom. It takes more than one electron at once (negative U), and there the charge 0 lies 0.33 eV higher by a hydrogen-like estimate.", "Counting from the valence-band top, the study from r²SCAN+rVV10's energies, in the same gap, has (+1/−1) at 0.81 eV.", "At a charge of +1, it has 1 Se at 1.52 Å, and one Ag atom has moved 0.8 Å away from it. At a charge of −1, it has 1 Ga at 1.58 Å, and one Ga atom has moved 1.1 Å towards it."]}, "run_times": {"this_property": ["Our DFT code, r²SCAN single point, 2 runs (8 atoms): 15 s (48 k-points) and 31 s (180 k-points) on 4 vCPUs (AMD EPYC).", "Our DFT code, r²SCAN single point with band energies (8 atoms, 5×5×5 k-mesh, bands at 171 k-points): 18 s on 16 vCPUs (AMD EPYC).", "Our DFT code, r²SCAN single point with band energies, 2 runs (8 atoms): 15 s (80 k-points, bands at 4 k-points) and 20 s (5×5×5 k-mesh, bands at 5 k-points) on 4 vCPUs (AMD EPYC).", "Our DFT code, HSE06 single point with band energies (8 atoms, 75 k-points, bands at 1 k-point): 1.8 min on 16 vCPUs (AMD EPYC).", "Our DFT code, HSE06 single point (8 atoms, 75 k-points): 94 s on 16 vCPUs (AMD EPYC).", "Our DFT code, r²SCAN DFPT Γ-point phonons, permittivity and Born charges with their ground state (8 atoms, 5×5×5 k-mesh, 294-point k-mesh for the density and further k-points of its own for the field's response): 3.2 min on 16 vCPUs (AMD EPYC).", "pydefect, finite-size charge corrections, 14 runs: 2 to 3 s each on 4 vCPUs, summing to 29 s.", "Its runs, timed or not, include those on the perfect crystal, and the semilocal search for the defect's structures."]}}